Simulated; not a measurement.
{"formula": "YMoC2", "space_group": "Pnma", "property": "Bader charges", "method": {"name": "r²SCAN, with Bader's analysis of the density", "program": "our DFT code", "known_error": "In our tests on over 100 crystals, our DFT code's and VASP's mean charges of an element differed by 0.01 e in the median, and by about 0.3 e at most, in perchlorates, where our DFT code's match a calculation with all the electrons."}, "notes": ["A Bader charge is not an oxidation state: in a salt it's usually smaller, and in an alloy it also counts how the atoms share the space.", "Our own script averages the atoms' charges, and gives any maximum of the density on a bond between two like atoms of a non-metal or metalloid to those atoms.", "Electrons between the atoms, as in an electride, count as an atom's unless the density has a maximum there."], "structure": {"cell": {"a": 5.704, "b": 3.394, "c": 10.758}, "sites": [["Y", "4c", 0.0873, 0.25, 0.1378], ["Mo", "4c", 0.4011, 0.25, 0.8897], ["C", "4c", 0.1573, 0.25, 0.7526], ["C", "4c", 0.221, 0.25, 0.4821]], "relaxed_in": "r²SCAN", "starting_structure": "a calculated one from the Materials Project"}, "values": {"mean_charges_e": {"Y": 1.82, "Mo": 1.41, "C": -1.62}, "mean_basin_volumes_Å3": {"Y": 12.8, "Mo": 12.7, "C": 13.3}}, "ground_state": {"method": "r²SCAN", "program": "our DFT code", "energy_above_hull_meV_per_atom": 29, "magnetic_order": "none"}, "run_times": {"this_property": ["Our DFT code, r²SCAN single point with Bader charges (16 atoms, 448 k-points): 13 s on 16 vCPUs (AMD EPYC)."]}}